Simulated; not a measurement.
{"formula": "BaMnV2O8", "space_group": "C2/m", "property": "refractive index and optical absorption", "method": {"name": "r²SCAN+U by independent particles, moved to HSE06's gap, without excitons, local fields, phonons or spin–orbit coupling", "program": "dft", "known_error": "We have no test on magnets, and in our tests on 54 other crystals with direct gaps over 1.2 eV, it missed the refractive index measured below the gap by 3% on average."}, "notes": ["In a magnet one shift for all transitions is crude, and those within an ion's own shell, which colour many such crystals, are missing.", "The onsets share the error of HSE06's gap. In our tests on 44 magnetic insulators of 3d metals, HSE06 missed the measured gap, mostly an edge of absorption, by 0.7 eV on average, and was usually too wide.", "Coordinates of k are in the reciprocal axes of the conventional cell.", "The remaining notes are on the crystal's structure and ground state.", "In our tests on oxides, the gap in r²SCAN with a U missed measured ones by 0.5 eV on average, and was about as often too wide as too narrow.", "r²SCAN+U can choose the wrong magnetic order, or give one to a crystal that really has none."], "caution": "The crystal's structure or ground state is in some doubt; see the notes after the results.", "values": {"refractive_index_at_long_wavelengths": 2.09, "electronic_permittivity": 4.38, "refractive_index_at_589_nm": 2.18, "refractive_index_at_589_nm_by_polarisation": {"at 19° from a": 2.15, "along b": 2.19, "at 23° from c": 2.2}, "birefringence_at_long_wavelengths": 0.05, "birefringence_at_589_nm": 0.046, "abbe_number": 17, "onset_of_direct_absorption_at_1_per_μm_eV": 3.65, "onset_above_band_gap_eV": 0.27, "onset_of_direct_absorption_at_10_per_μm_eV": 3.93, "direct_absorption_at_589_nm_per_μm": 0, "efficiency_of_an_ideal_solar_cell_0.5_μm_thick_by_direct_absorption_percent": 0.8}, "structure": {"cell": {"a": 8.49, "b": 5.486, "c": 7.532, "beta": 94.38}, "sites": [["Ba", "2a", 0, 0, 0], ["Mn", "2c", 0, 0, 0.5], ["V", "4i", 0.3724, 0, 0.6981], ["O", "4i", 0.2191, 0, 0.5411], ["O", "4i", 0.3159, 0, 0.9039], ["O", "8j", 0.0125, 0.2382, 0.3203]], "relaxed_in": "r²SCAN+U (U = 1.7 eV on Mn and 1 eV on V)", "starting_structure": "a calculated one, made by putting other elements into a structure from the Materials Project or the Crystallography Open Database and relaxing it with the learned potential PET-OMat"}, "ground_state": {"method": "r²SCAN+U", "program": "dft", "energy_above_hull_meV_per_atom": 0, "magnetic_order": "ferromagnetic", "kind_of_order_is_decided_in_this_method": false}, "notes_on_the_results": {"notes": ["Every transition is moved up by 1.12 eV, which makes the least direct gap 3.50 eV, as in HSE06. The band gap in HSE06 is 3.38 eV, and without a phonon or the flip of a spin nothing is absorbed between the two.", "The transition across r²SCAN+U's least direct gap, at a point near k = (0.31, 0, −0.18), is weak: its Kane energy 2|p|²/m is 0.04 eV, as a mean over polarisations. The first transition at that point whose mean Kane energy is 1 eV or more lies 2.04 eV higher.", "Some polarisation reaches 1 per μm at 3.62 eV, and at 3.86 eV all of them do, a spread of 0.25 eV. The first polarisation lies perpendicular to the bc plane and the last perpendicular to the ab plane, 85° apart.", "Up to 10 eV, the mean ε₂, smoothed, has peaks of 5.7 at 6.0 eV, 6.0 at 7.5 eV and 4.2 at 9.0 eV.", "The remaining notes are on the crystal's structure and ground state.", "The magnetic order is undecided, since the lowest states are too close to rank with confidence.", "The gap depends on the order: in r²SCAN+U and on the same k-points, another state, with opposed spins and no net moment, has a gap that is 0.08 eV wider."]}, "run_times": {"this_property": ["HSE06 single point with band energies (12 atoms, 48 k-points, bands at 6 k-points, spin-polarised): 33 s on 16 vCPUs (AMD EPYC).", "r²SCAN+U single point with independent-particle optics, 2 runs (12 atoms, 256 k-points, spin-polarised): 28 s (1 k-point for the optics, 38 empty bands) and 6.1 min (58 empty bands) on 16 vCPUs (AMD EPYC).", "Together these used 1.9 vCPU-hours."]}}